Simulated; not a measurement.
{"formula": "V6O13", "space_group": "C2/m", "property": "relaxed structure and ground state", "method": {"name": "r²SCANh", "program": "dft", "in_general": "The crystal is relaxed with density functional theory in a plane-wave PAW code, using r²SCANh, a hybrid of r²SCAN with a tenth of exact exchange, with spin. DFT starts from a learned potential's guess (PET-MAD or PET-OMat) where that lies near the starting structure, and from the starting structure too where the guess goes far. A few collinear magnetic orders are tried wherever a moment survives, and the relaxation keeps the starting symmetry unless such an order lowers it. All this is at 0 K, for perfectly ordered crystals, without zero-point energy, spin–orbit coupling, a Hubbard U or long-range dispersion forces. Here r²SCAN relaxes each crystal first and searches its magnetic orders. r²SCANh then relaxes it again on a coarser k-mesh, and its energy is corrected to the usual mesh by the change that r²SCAN shows between the two. That leaves an error of about 2 meV per atom in an insulator, and up to 20 in a metal. Where both functionals give a crystal no moments and a gap of over 0.15 eV, and r²SCAN shows that the coarser mesh displaces its structure, that is corrected in the same way."}, "notes": ["r²SCANh began from r²SCAN's result, and ran on a coarser k-mesh. Its energy is corrected to the usual mesh by the change that r²SCAN shows between the two, which in a metal leaves it uncertain by 5 to 20 meV per atom."], "values": {"volume_Å3_per_atom": 11.32, "density_g_per_cm3": 3.96, "band_gap_eV": 0.0, "magnetic_order": "ferromagnetic", "net_spin_moment_μB_per_formula_unit": 4.0, "largest_atomic_spin_moment_μB": 0.79}, "structure": {"cell": {"a": 11.88, "b": 3.643, "c": 10.125, "beta": 100.89}, "sites": [["V", "4i", 0.0864, 0, 0.6396], ["V", "4i", 0.1471, 0, 0.0029], ["V", "4i", 0.2134, 0, 0.3639], ["O", "2a", 0, 0, 0], ["O", "4i", 0.0596, 0, 0.4056], ["O", "4i", 0.1135, 0, 0.8032], ["O", "4i", 0.1776, 0, 0.1991], ["O", "4i", 0.2471, 0, 0.5904], ["O", "4i", 0.3205, 0, 0.9991], ["O", "4i", 0.3812, 0, 0.3849]], "relaxed_in": "r²SCANh", "starting_structure": "a measured one from the Crystallography Open Database", "before_relaxation": {"space_group": "C2/m", "cell": {"a": 11.922, "b": 3.68, "c": 10.138, "beta": 100.87}, "sites": [["V", "4i", 0.0874, 0, 0.6369], ["V", "4i", 0.1482, 0, 0.0004], ["V", "4i", 0.2132, 0, 0.3651], ["O", "2a", 0, 0, 0], ["O", "4i", 0.0626, 0, 0.4086], ["O", "4i", 0.114, 0, 0.8031], ["O", "4i", 0.1782, 0, 0.2006], ["O", "4i", 0.251, 0, 0.5923], ["O", "4i", 0.3212, 0, 0.9948], ["O", "4i", 0.3819, 0, 0.3878]]}}, "measured": ["Measured at an unlisted temperature: a = 11.922 Å, b = 3.680 Å, c = 10.138 Å and β = 100.87° (Dernier, Materials Research Bulletin 9, 955, 1974; COD 1542187). The relaxed volume is 1.5% smaller. In the measured cell, the relaxed fractional coordinates put every atom within 0.05 Å of its measured place."], "notes_on_the_results": {"notes": ["Relaxed V₆O₁₃: space group C2/m, 19 atoms in the primitive cell, 11.32 Å³ per atom, 3.96 g/cm³", "Neighbours: V1 has 6 O (5 at 1.63 to 2.06 and 1 at 2.33 Å) [VO₆ octahedron, uneven bonds, angles 73 to 106°]. V2 has 6 O at 1.74 to 2.07 Å [VO₆ octahedron, uneven bonds, angles 78 to 102°]. V3 has 6 O (1 at 1.64, 4 at 1.92 to 1.96 and 1 at 2.25 Å) [VO₆ octahedron, uneven bonds, angles 76 to 104°]. O1 has 2 V at 1.74 Å (180° apart). O2 has 3 V (1 at 1.71, 1 at 1.95 and 1 at 2.33 Å, the nearest two 153° apart). O3 and O4 have 2 V (1 at 1.63 to 1.64 and 1 at 1.95 to 1.99 Å) (176 to 180° apart). O5 has 4 V (2 at 1.92, 1 at 2.06 and 1 at 2.25 Å). O6 and O7 have 3 V at 1.86 to 2.07 Å. The shortest V–V distance is 3.00 Å.", "Formation energy: −2.620 eV per atom, from bcc V (space group Im-3m) and O₂ molecules.", "Magnetism: undecided, since r²SCANh can't rank its best parallel and opposed orders. The results here are for the one that is ferromagnetic, with a net moment of 4.00 μB per formula unit (μ₀M = 0.217 T). The pairs that O bridges at over 140° are V–O–V at 3.48 to 3.64 Å (144 to 180°). The moments within atomic spheres, whose radii are about 0.4 of each atom's shortest bond and so grow with it, are V1 0.18, V2 0.79, V3 0.70, O1 −0.20, O2 −0.06, O3 −0.04, O4 −0.09, O6 −0.10 μB. r²SCAN searched the magnetic orders from 35 collinear starts, and its best with opposed spins was then relaxed in r²SCANh too. In r²SCANh that lies 0.4 meV per magnetic atom above parallel spins, give or take 95 on these k-meshes, which is too little to rank them. In r²SCAN itself, the best order with opposed spins lies 1.4 meV per magnetic atom above parallel spins.", "r²SCAN had relaxed the crystal to 11.36 Å³ per atom.", "Band gap (r²SCANh): none, so it is a metal. The run keeps the crystal's symmetry, so it would miss a gap that needs orbitals or charges to order."]}, "run_times": {"this_calculation": ["r²SCAN single point, 33 runs: from 10 s (19 atoms, 48 k-points, spin-polarised) to 1.9 min (19 atoms, 96 k-points, spin-polarised, light settings) on 4 vCPUs, summing to 26 min.", "r²SCAN single point, 7 runs (spin-polarised): from 7 s (38 atoms, 24 k-points) to 78 s (38 atoms, 216 k-points) on 16 vCPUs, summing to 3.4 min.", "r²SCAN single point, 2 runs (spin-polarised): 3 s (38 atoms, 48 k-points, light settings) and 4 s (19 atoms, 432 k-points) on one H100 GPU.", "r²SCAN relaxation (19 atoms, 180 k-points, spin-polarised, 7 steps): 20 s on 16 vCPUs (AMD EPYC).", "r²SCAN relaxation, 2 runs (19 atoms, 200 k-points, spin-polarised): 4 s (5 steps) and 5 s (6 steps) on one H100 GPU.", "r²SCAN single point, 4 runs (spin-polarised, light settings): from 29 s to 2.6 min (both of those: 19 atoms, 96 k-points) on 4 vCPUs, summing to 6.3 min.", "r²SCAN+U single point, 26 runs: from 11 s (19 atoms, 30 k-points, spin-polarised, light settings) to 89 s (38 atoms, 48 k-points, spin-polarised, light settings) on 4 vCPUs, summing to 14 min.", "r²SCAN+U single point, 5 runs (spin-polarised, light settings): from 8 s (19 atoms, 96 k-points) to 29 s (38 atoms, 48 k-points) on 16 vCPUs, summing to 79 s.", "r²SCAN+U single point, 2 runs (spin-polarised): 4 s (19 atoms, 432 k-points) and 4 s (38 atoms, 216 k-points) on one H100 GPU.", "r²SCAN+U search for the lowest filling of the orbitals, 2 runs (19 atoms, 15 k-points, spin-polarised, light settings): 12 to 81 s each on 4 vCPUs (Intel Xeon).", "r²SCAN+U single point, 6 runs (spin-polarised, light settings): from 56 s (19 atoms, 96 k-points) to 3.5 min (38 atoms, 48 k-points) on 4 vCPUs, summing to 12 min.", "r²SCAN+U single point, 7 runs (spin-polarised, light settings): from 19 s (19 atoms, 96 k-points) to 66 s (38 atoms, 48 k-points) on 16 vCPUs, summing to 4.7 min.", "r²SCAN+U single point, 3 runs (38 atoms, 48 k-points, spin-polarised, light settings): 10 to 16 s each on one H100 GPU, summing to 37 s.", "r²SCANh single point, 2 runs (19 atoms, 48 k-points, spin-polarised): 4.0 to 7.6 min each on 16 vCPUs.", "r²SCANh single point, 2 runs (38 atoms, 24 k-points, spin-polarised): 6.3 to 11 min each on 32 vCPUs (AMD EPYC).", "PBEsol+U single point, 8 runs (spin-polarised): from 8 s (19 atoms, 15 k-points) to 59 s (38 atoms, 12 k-points) on 4 vCPUs, summing to 2.7 min.", "PBEsol+U search for the lowest filling of the orbitals, 2 runs (spin-polarised, light settings): 43 s (19 atoms, 15 k-points) and 5.0 min (38 atoms, 12 k-points) on 4 vCPUs.", "r²SCANh relaxation, 2 runs (19 atoms, 48 k-points, spin-polarised, 9 steps): 17 to 34 min each on 16 vCPUs (AMD EPYC).", "r²SCANh relaxation (38 atoms, 24 k-points, spin-polarised, 9 steps): 29 min on 32 vCPUs (AMD EPYC).", "Together these used 48 vCPU-hours and 61 s of an H100."]}}